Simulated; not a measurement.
{"series": "Permittivity and gap: rutile TiO₂ with n times 1 Al for Ti and 1 Cl for O, in the lowest arrangement found, stress-free", "what_changes": "the share", "about": "These values are gathered from the members' own records, and the series may have further members that aren't given here. A pair of members is compared in the methods that have both. The methods disagree on it if two put it in opposite orders, each by more than any stated margin, and it's otherwise too close to tell if one is within that margin. Signs are counted likewise. A percentage is null where the mean size is within the margin. Agreement between methods doesn't show that they're right.", "quantities": [{"quantity": "1000 over the mean static permittivity", "methods_and_checks": [{"for": ["n = 0"], "about": "DFT in VASP at 0 K, in small ordered cells, from structures that the learned potential PET-MAD proposed. Each functional has its own relaxations. A ferroelectric cell's permittivity is that of one frozen domain. So a dopant or strain that makes it more polar can lower it here, and yet raise it at room temperature, by bringing the Curie point nearer. No such permittivity has a check against measurements. Of the checks against measurements that bear on such cells, r²SCAN+rVV10 passed 1 and missed 2, as the members' records say. Undoped rutile TiO₂ is much too soft here. Its permittivity in r²SCAN+rVV10 is about 270 along a and 440 along c, against a measured 90 and 167 at room temperature, and 115 and 251 at 4 K (Samara and Peercy). So it probably turns polar too readily with strain or dopants. In PBEsol even the stress-free crystal distorts, by its vibration at (½, ½, ¼), which the real one doesn't."}, {"for": ["n = 1 in 16 formula units, Ti₁₅AlO₃₁Cl", "n = 1 in 8 formula units, Ti₇AlO₁₅Cl", "n = 2 in 8 formula units, Ti₆Al₂O₁₄Cl₂"], "about": "DFT in VASP at 0 K, in small ordered cells, from structures that the learned potential PET-MAD proposed. Each functional has its own relaxations. A ferroelectric cell's permittivity is that of one frozen domain. So a dopant or strain that makes it more polar can lower it here, and yet raise it at room temperature, by bringing the Curie point nearer. No such permittivity has a check against measurements. Of the checks against measurements that bear on such cells, r²SCAN+rVV10 passed 1 and missed 3, as the members' records say. It missed the check of changes with doping and alloying. A doped cell is one arrangement in one shape of cell, either of which can decide the sign of a change. Undoped rutile TiO₂ is much too soft here. Its permittivity in r²SCAN+rVV10 is about 270 along a and 440 along c, against a measured 90 and 167 at room temperature, and 115 and 251 at 4 K (Samara and Peercy). So it probably turns polar too readily with strain or dopants. In PBEsol even the stress-free crystal distorts, by its vibration at (½, ½, ¼), which the real one doesn't."}], "members": [{"member": "n = 0", "note": "Its own record lists a doubt.", "r²SCAN+rVV10": 3.1, "PBEsol": 2.1, "LDA": 4.1}, {"member": "n = 1 in 16 formula units, Ti₁₅AlO₃₁Cl", "note": "By formal charges, its ions' shifts give a polarisation in µC/cm² of 2.6 in r²SCAN+rVV10, 5.6 in PBEsol and 5.2 in the LDA. Its own record lists a doubt.", "r²SCAN+rVV10": 4.0, "PBEsol": 4.3, "LDA": 3.0}, {"member": "n = 1 in 8 formula units, Ti₇AlO₁₅Cl", "note": "By formal charges, its ions' shifts give a polarisation in µC/cm² of 12.5 in r²SCAN+rVV10, 25.5 in PBEsol and 13.5 in the LDA. The rutile cell ends in another form in PBEsol than in r²SCAN+rVV10 and the LDA, so their values are for different structures, in which some distances differ by about 1.1 Å or more, even at one volume. Its own record lists a doubt.", "r²SCAN+rVV10": 5.4, "PBEsol": 14.5, "LDA": 6.9}, {"member": "n = 2 in 8 formula units, Ti₆Al₂O₁₄Cl₂", "note": "By formal charges, its ions' shifts give a polarisation in µC/cm² of 23.4 in r²SCAN+rVV10, 23.4 in PBEsol and 22.9 in the LDA. Its own record lists a doubt.", "r²SCAN+rVV10": 31.7, "PBEsol": 29.6, "LDA": 31.1}], "agreement": {"margin": 0.4, "all methods": {"on_each_member's_sign": {"agree": 4, "disagree": 0}, "on_each_pair's_order": {"agree": 5, "disagree": 1}}, "PBEsol against r²SCAN+rVV10": {"on_each_member's_sign": {"agree": 4, "disagree": 0}, "on_each_pair's_order": {"agree": 6, "disagree": 0}, "mean_difference": 1.58, "mean_absolute_difference_as_percent_of_the_mean_size": 28.3, "mean_absolute_difference_in_changes_between_members_as_percent_of_their_mean_size": 40.0}, "LDA against r²SCAN+rVV10": {"on_each_member's_sign": {"agree": 4, "disagree": 0}, "on_each_pair's_order": {"agree": 5, "disagree": 1}, "mean_difference": 0.225, "mean_absolute_difference_as_percent_of_the_mean_size": 9.3, "mean_absolute_difference_in_changes_between_members_as_percent_of_their_mean_size": 10.4}}}, {"quantity": "the permittivity between fields of ±1 MV/cm along the most polarisable axis", "methods_and_checks": [{"for": ["n = 0"], "about": "DFT in VASP at 0 K, in small ordered cells, from structures that the learned potential PET-MAD proposed. Each functional has its own relaxations. Of the checks against measurements that bear on such cells, r²SCAN+rVV10 passed none and missed 1, as the members' records say."}, {"for": ["n = 1 in 16 formula units, Ti₁₅AlO₃₁Cl", "n = 1 in 8 formula units, Ti₇AlO₁₅Cl", "n = 2 in 8 formula units, Ti₆Al₂O₁₄Cl₂"], "about": "DFT in VASP at 0 K, in small ordered cells, from structures that the learned potential PET-MAD proposed. Each functional has its own relaxations. Of the checks against measurements that bear on such cells, r²SCAN+rVV10 passed none and missed 1, as the members' records say. A doped cell is one arrangement in one shape of cell, either of which can decide the sign of a change."}], "members": [{"member": "n = 0", "note": "Its own record lists a doubt.", "r²SCAN+rVV10": 304.0, "PBEsol": 415.0, "LDA": 272.0}, {"member": "n = 1 in 16 formula units, Ti₁₅AlO₃₁Cl", "note": "The field switches it in the LDA. Its own record lists a doubt.", "r²SCAN+rVV10": 247.0, "PBEsol": 300.0, "LDA": 247.0}, {"member": "n = 1 in 8 formula units, Ti₇AlO₁₅Cl", "note": "The rutile cell ends in another form in PBEsol than in r²SCAN+rVV10 and the LDA, so their values are for different structures, in which some distances differ by about 1.1 Å or more, even at one volume. Its own record lists a doubt.", "r²SCAN+rVV10": 139.0, "PBEsol": 82.0, "LDA": 136.0}, {"member": "n = 2 in 8 formula units, Ti₆Al₂O₁₄Cl₂", "note": "Its own record lists a doubt.", "r²SCAN+rVV10": 42.7, "PBEsol": 44.7, "LDA": 43.1}], "agreement": {"margin": 8.2, "all methods": {"on_each_member's_sign": {"agree": 4, "disagree": 0}, "on_each_pair's_order": {"agree": 6, "disagree": 0}}, "PBEsol against r²SCAN+rVV10": {"on_each_member's_sign": {"agree": 4, "disagree": 0}, "on_each_pair's_order": {"agree": 6, "disagree": 0}, "mean_difference": 27.2, "mean_absolute_difference_as_percent_of_the_mean_size": 30.4, "mean_absolute_difference_in_changes_between_members_as_percent_of_their_mean_size": 62.2}, "LDA against r²SCAN+rVV10": {"on_each_member's_sign": {"agree": 4, "disagree": 0}, "on_each_pair's_order": {"agree": 6, "disagree": 0}, "mean_difference": -8.65, "mean_absolute_difference_as_percent_of_the_mean_size": 4.8, "mean_absolute_difference_in_changes_between_members_as_percent_of_their_mean_size": 11.2}}}, {"quantity": "the gap, in eV", "methods_and_checks": [{"for": ["n = 0"], "about": "DFT in VASP at 0 K, in small ordered cells, from structures that the learned potential PET-MAD proposed. Each functional has its own relaxations, but for the hybrids and any G₀W₀, which are on the r²SCAN+rVV10 structures. Of the checks against measurements that bear on such cells, HSE06 passed 1 and missed none, as the members' records say."}, {"for": ["n = 1 in 16 formula units, Ti₁₅AlO₃₁Cl", "n = 1 in 8 formula units, Ti₇AlO₁₅Cl", "n = 2 in 8 formula units, Ti₆Al₂O₁₄Cl₂"], "about": "DFT in VASP at 0 K, in small ordered cells, from structures that the learned potential PET-MAD proposed. Each functional has its own relaxations, but for the hybrids and any G₀W₀, which are on the r²SCAN+rVV10 structures. Of the checks against measurements that bear on such cells, HSE06 passed 1 and missed none, as the members' records say. A doped cell is one arrangement in one shape of cell, either of which can decide the sign of a change."}], "members": [{"member": "n = 0", "note": "Its own record lists a doubt.", "r²SCAN+rVV10": 2.21, "PBEsol": 1.87, "LDA": 1.84, "HSE06": 3.4, "dielectric-dependent hybrid": 3.0, "G₀W₀": 3.56}, {"member": "n = 1 in 16 formula units, Ti₁₅AlO₃₁Cl", "note": "Its own record lists a doubt.", "r²SCAN+rVV10": 2.33, "PBEsol": 1.98, "LDA": 1.91, "HSE06": 3.52, "dielectric-dependent hybrid": 3.23}, {"member": "n = 1 in 8 formula units, Ti₇AlO₁₅Cl", "note": "The rutile cell ends in another form in PBEsol than in r²SCAN+rVV10 and the LDA, so their values are for different structures, in which some distances differ by about 1.1 Å or more, even at one volume. Its own record lists a doubt.", "r²SCAN+rVV10": 2.26, "PBEsol": 2.13, "LDA": 1.83, "HSE06": 3.43, "dielectric-dependent hybrid": 3.18}, {"member": "n = 2 in 8 formula units, Ti₆Al₂O₁₄Cl₂", "note": "Its own record lists a doubt.", "r²SCAN+rVV10": 2.66, "PBEsol": 2.28, "LDA": 2.2, "HSE06": 3.86, "dielectric-dependent hybrid": 3.9}], "agreement": {"margin": 0.02, "all methods": {"on_each_member's_sign": {"agree": 4, "disagree": 0}, "on_each_pair's_order": {"agree": 4, "disagree": 1, "too_close_to_tell": 1}}, "PBEsol against r²SCAN+rVV10": {"on_each_member's_sign": {"agree": 4, "disagree": 0}, "on_each_pair's_order": {"agree": 5, "disagree": 1}, "mean_difference": -0.3, "mean_absolute_difference_as_percent_of_the_mean_size": 12.7, "mean_absolute_difference_in_changes_between_members_as_percent_of_their_mean_size": 53.5}, "LDA against r²SCAN+rVV10": {"on_each_member's_sign": {"agree": 4, "disagree": 0}, "on_each_pair's_order": {"agree": 5, "disagree": 0, "too_close_to_tell": 1}, "mean_difference": -0.42, "mean_absolute_difference_as_percent_of_the_mean_size": 17.8, "mean_absolute_difference_in_changes_between_members_as_percent_of_their_mean_size": 19.7}, "HSE06 against r²SCAN+rVV10": {"on_each_member's_sign": {"agree": 4, "disagree": 0}, "on_each_pair's_order": {"agree": 6, "disagree": 0}, "mean_difference": 1.19, "mean_absolute_difference_as_percent_of_the_mean_size": 50.2, "mean_absolute_difference_in_changes_between_members_as_percent_of_their_mean_size": 6.3}, "dielectric-dependent hybrid against r²SCAN+rVV10": {"on_each_member's_sign": {"agree": 4, "disagree": 0}, "on_each_pair's_order": {"agree": 6, "disagree": 0}, "mean_difference": 0.963, "mean_absolute_difference_as_percent_of_the_mean_size": 40.7, "mean_absolute_difference_in_changes_between_members_as_percent_of_their_mean_size": 96.5}}}]}